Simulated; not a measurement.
{"step": "HCOOH* → HCOO* + H*", "covered_by": "CO*, 6 in the cell, or 5.9 a nm²", "face": "Ru(0001)", "about": "Part of a network of reactions for the thermal atomic layer deposition of Ru on itself. The slab was cut from the crystal at rev-vdW-DF2's lattice (a = 2.711, c = 4.276 Å), and is 6.4 Å thick, with its lowest 50% of atoms held. In rev-vdW-DF2's tests of this slab with Cl, CO and an adatom, a finer k-mesh than the energies' moved an energy of adsorption by up to 0.01 eV (0.5%), a wider cell (where the site was the same) by 0.01 eV (0.6%), and more held layers by 0.07 eV (3.3%), where the percentages are of those energies' mean size.", "method": "Plane-wave PAW DFT in our DFT code. rev-vdW-DF2 made the structures and vibrations, from starts that learned potentials proposed, and r²SCAN+rVV10, optB88-vdW and RPBE are single points on those structures. optB88-vdW is close kin to rev-vdW-DF2, so their agreement shows little. RPBE has no dispersion, so it binds large fragments too weakly, to the slab and to each other. A star marks what is adsorbed. Energies are electronic, with no zero-point energy unless they say so. PET-MAD ran with D3 dispersion. The slab is Ru64, with its lowest 32 atoms held, in a cell of 1.02 nm² by 25 Å, with a dipole correction. Its k-mesh is 2×2 shifted for structures and 3×3 shifted for energies, which are extrapolated from a Gaussian smearing of 0.2 eV. Each energy had a search for lower electronic states. rev-vdW-DF2's also tested for a magnet, and the other methods have spin only where it found one. In a bond or a structure the slab's atoms are marked (s) and the layer's (l), and z is from the slab's highest atom under the layer alone. Atoms count as bonded within 1.22 times the sum of their covalent radii plus 0.1 Å, and hollows of different stacking aren't told apart. Wavenumbers are with the slab held still, so by the reduced mass the stretch of a bond to one of its atoms is too low, by up to about half where that atom is much the lighter. The layer is held still too, so the stretch of a heavy atom's bond to one of its light atoms can be several times too low. The layer's copies are spectators, and whatever the equation names is added to them. Every structure has that same count, which stay whole on the slab but are arranged anew, and its energy is taken against the layer alone, as its own search arranged it, which needn't be the lowest way. What is added can squeeze the spectators into the rest of a small cell, which can cost more than on a wide face at this coverage. Only a metal atom that is added, bare or in a complex, may bond to spectators, and not if one of its ligands is their like. Any other bond to one counts as another species, and so as another step. Whether such a layer would form, or last at a process's temperature, isn't tested here. Each reactant and product is at its lowest found, in a cell of its own with the whole layer.", "the_layer_alone_in_rev-vdW-DF2": {"copies_by_their_bonds": {"C to 1 Ru": 6}}, "search": "The learned potential PET-MAD began 18 scans and 40 guesses with the bonds half made, tried tops in 112 further arrangements of the spectators, and refined the lowest. DFT tried 3 of its lowest paths, and a lower one may exist. Moves between sites, of the spectators too, are taken to be faster than the step.", "known_errors": ["Against 15 barriers of small molecules on Ru, Rh, Ir and NiAl, derived from measurements (three are those of functionals that match molecular beams, one of them RPBE), the mean absolute error was 0.41 eV (46% of the mean size) in rev-vdW-DF2, 0.50 (55%) in r²SCAN+rVV10, 0.35 (39%) in optB88-vdW and 0.16 (18%) in RPBE. On average rev-vdW-DF2 put the 7 from the gas 0.56 eV (77%) too low, the 5 splittings on the surface 0.29 eV (31%) too low and the 3 recombinations 0.28 eV (22%) too high. In rev-vdW-DF2, 29 differences between them of over 0.2 eV (0.87 on average) were 58% off, and 86% had the right sign. So rev-vdW-DF2 missed our pass mark (0.2 eV and 25%, with differences under 50% off and 85% right in sign). RPBE met it. Trends between faces are barely tested. No measured case had a halogen, a precursor or a large ligand, or was on Mo or a silicide.", "That check is of clean faces. Among spectators only two values were checked, water's binding among O on Ru and CO's barrier to burning among O on Rh (with 0.44 of a layer, against the measured 0.5), and the mean absolute error was 0.18 eV (20% of the mean size) in rev-vdW-DF2, 0.33 (37%) in r²SCAN+rVV10, 0.18 (21%) in optB88-vdW and 0.27 (30%) in RPBE. These are too few for a pass.", "A lower arrangement may exist. A fragment that is no step's reactant has seldom had such a start.", "Of 161 random states and tops on covered faces, a search twice as long from another seed found one lower by over 0.1 eV for 29 (18%), by 1.12 eV at most, and only a higher one for 25. It found one for 1 of the 2 that had none.", "In 14 random cases with no spin in the narrower cells, VASP's r²SCAN+rVV10 gave the saddles' heights over their two ends within 0.008 eV of this program's on average (1.0% of their mean size), and 0.04 eV at worst."], "outcome": "The top is a saddle that was converged on DFT's forces, with a negative curvature along its mode. DFT relaxations from its two sides gave the structures before and after it. Those could stop at 0.05 eV/Å, so either may be a shelf and no true minimum.", "top_above_the_reactants_eV": {"covered": {"rev-vdW-DF2": 0.45, "r²SCAN+rVV10": 0.45, "optB88-vdW": 0.36, "RPBE": 0.14, "range": "0.31 eV, 89% of their mean size (0.09 eV without RPBE)"}, "clean": {"rev-vdW-DF2": 0.31, "r²SCAN+rVV10": 0.32, "optB88-vdW": 0.33, "RPBE": 0.39}}, "top_above_the_free_molecule_eV": {"covered": {"rev-vdW-DF2": -0.59, "r²SCAN+rVV10": -0.75, "optB88-vdW": -0.58, "RPBE": 0.51, "range": "1.26 eV, 207% of their mean size (0.17 eV without RPBE)", "signs": "differ, but only by RPBE's"}, "clean": {"rev-vdW-DF2": -0.53, "r²SCAN+rVV10": -0.7, "optB88-vdW": -0.54, "RPBE": 0.2}}, "top_above_the_products_eV": {"covered": {"rev-vdW-DF2": 1.36, "r²SCAN+rVV10": 1.47, "optB88-vdW": 1.3, "RPBE": 1.09, "range": "0.38 eV, 29% of their mean size (0.17 eV without RPBE)"}, "clean": {"rev-vdW-DF2": 1.39, "r²SCAN+rVV10": 1.55, "optB88-vdW": 1.39, "RPBE": 1.24}}, "reaction_energy_eV": {"covered": {"rev-vdW-DF2": -0.9, "r²SCAN+rVV10": -1.02, "optB88-vdW": -0.93, "RPBE": -0.95, "range": "0.12 eV, 13% of their mean size (0.12 eV without RPBE)", "signs": "agree"}, "clean": {"rev-vdW-DF2": -1.07, "r²SCAN+rVV10": -1.23, "optB88-vdW": -1.06, "RPBE": -0.86}}, "rise_of_the_top_from_the_clean_face_eV": {"rev-vdW-DF2": -0.07, "r²SCAN+rVV10": -0.05, "optB88-vdW": -0.04, "RPBE": 0.31, "range": "0.38 eV, 323% of their mean size (0.03 eV without RPBE)", "signs": "differ, but only by RPBE's"}, "rates": {"about": "By transition-state theory, at kT/h over the highest in free energy of the top and the two sides, with no tunnelling, diffusion or count of equivalent paths. Where two fragments meet, a constant is per site, and is to be multiplied by both coverages. The adsorbate's atoms vibrate harmonically on a rigid slab, with imaginary modes and those under 50 cm⁻¹ raised to that, which understates the entropy of what is loosely bound. They leave out the layer's own vibrations and the entropy of its arrangements.", "°C": [200, 300, 400], "forward": {"rev-vdW-DF2_zero_point_change_to_the_top_eV": -0.21, "rev-vdW-DF2_prefactor_over_the_top_at_300_°C_per_s": "1.5e+13", "log10_rate_constant_per_s": {"rev-vdW-DF2": [10.5, 11.0, 11.4], "r²SCAN+rVV10": [10.6, 11.1, 11.5], "optB88-vdW": [11.5, 11.8, 12.1], "RPBE": [13.0, 13.1, 13.1], "range": [2.5, 2.1, 1.7], "range_without_RPBE": [1.0, 0.8, 0.7]}}, "backward": {"rev-vdW-DF2_zero_point_change_to_the_top_eV": -0.09, "rev-vdW-DF2_prefactor_over_the_top_at_300_°C_per_s": "3.4e+13", "log10_rate_constant_per_s": {"rev-vdW-DF2": [-0.1, 2.4, 4.1], "r²SCAN+rVV10": [-1.3, 1.4, 3.3], "optB88-vdW": [0.6, 2.9, 4.6], "RPBE": [1.9, 4.0, 5.5], "range": [3.2, 2.6, 2.2], "range_without_RPBE": [1.9, 1.5, 1.3]}}, "from_the_gas": {"about": "Of an ideal gas that is trapped at every collision, and then either leaves or takes this step, on 15 sites a nm². It assumes a free way to where the path begins, which may be a ready hole in the layer, so the real chance may be orders of magnitude lower.", "collisions_per_site_and_s_at_10_Pa": [12000.0, 11000.0, 10000.0], "log10_chance_per_collision_if_the_way_in_is_free": {"rev-vdW-DF2": [0.0, 0.0, 0.0], "r²SCAN+rVV10": [0.0, 0.0, 0.0], "optB88-vdW": [0.0, 0.0, 0.0], "RPBE": [-8.8, -7.9, -7.2], "range": [8.8, 7.9, 7.2], "range_without_RPBE": [0.0, 0.0, 0.0]}}}, "in_rev-vdW-DF2": {"apart": {"HCOOH*": "O to 1 Ru (×2)", "H*": "H to 3 Ru", "HCOO*": "O to 1 Ru (×2)"}, "along_the_path": {"before": {"eV_against_the_top_on_the_structures_mesh": -0.36, "parting_O4–H5_Å": 1.02, "bonded": "O to 1 Ru"}, "top": {"eV_against_the_top_on_the_structures_mesh": 0.0, "parting_O4–H5_Å": 1.34, "bonded": "O to 1 Ru; H to 2 Ru"}, "after": {"eV_against_the_top_on_the_structures_mesh": -1.05, "parting_O4–H5_Å": 2.41, "bonded": "O to 1 Ru (×2); H to 3 Ru"}}, "at_the_top": {"bonds_to_the_slab_Å": {"O1–Ru(s)": [2.12], "H5–Ru(s)": [1.94, 1.96]}, "own_bonds_Å": {"O1–C2": 1.26, "C2–H3": 1.11, "C2–O4": 1.28}, "bader_charge_e": -0.32, "bader_charges_e": {"O1": -1.11, "C2": 1.56, "H3": 0.12, "O4": -1.05, "H5": 0.16}, "work_function_eV": {"the_layer_alone": 6.17, "with_it": 5.9}, "wavenumbers_cm-1": "1023i 77 97 129 226 297 320 611 780 874 968 1273 1321 1513 2963", "to_the_nearest_spectators_Å": ["O1–C(l) 3.06", "O1–C(l) 3.17", "O4–C(l) 3.30"], "structure_Å": "O1 0.00 0.00 2.03; C2 -0.71 0.71 2.79; H3 -0.46 0.72 3.87; O4 -1.71 1.44 2.45; H5 -2.22 0.98 1.29; Ru(s) -0.13 -0.18 -0.08; Ru(s) -2.87 -0.20 -0.11; Ru(s) -1.49 2.13 -0.12; C(l) -1.58 -2.61 1.87; C(l) 2.55 -1.76 1.33; C(l) -3.13 4.36 1.86"}}, "notes": ["In RPBE the reactant lies above the free molecule at this structure, so barriers and rates from that state mean little there."], "doubts": ["The barrier to getting through the layer from the gas has no estimate here, and may be what limits this step."], "run_times": ["a search for a fragment's layers with the learned potential PET-MAD (104 atoms): 2,716 s on 16 vCPUs (AMD EPYC).", "anneals by molecular dynamics, and relaxations with a learned potential, and not DFT (76 atoms): 101 s on one shared H100.", "relaxations with a learned potential, and not DFT (76 atoms): 2 s on one shared H100.", "rev-vdW-DF2 relaxation of a slab in our DFT code, 4 runs (76 atoms): 64 to 133 s each on 16 vCPUs (AMD EPYC).", "rev-vdW-DF2 single point on a slab in our DFT code, with a search for lower electronic states, 4 runs (76 to 81 atoms): 53 to 605 s each on 16 vCPUs (AMD EPYC, Intel Xeon).", "a search for a fragment's poses with the learned potential PET-MAD (69 atoms): 489 s on 16 vCPUs (AMD EPYC).", "a search for a step's saddles with the learned potential PET-MAD, 2 runs (69 to 81 atoms): 1,134 to 1,238 s each on 16 vCPUs (AMD EPYC, Intel Xeon).", "a search for a fragment's poses among spectators with the learned potential PET-MAD (81 atoms): 344 s on 16 vCPUs (AMD EPYC).", "rev-vdW-DF2 search for a saddle and its ends in our DFT code, with the learned potential PET-MAD choosing the steps (81 atoms): 1,252 s on 16 vCPUs (Intel Xeon).", "r²SCAN+rVV10 single point on a slab in our DFT code, with a search for lower electronic states, 2 runs (76 to 81 atoms): 157 to 164 s each on 16 vCPUs (AMD EPYC).", "optB88-vdW single point on a slab in our DFT code, with a search for lower electronic states, 2 runs (76 to 81 atoms): 56 to 110 s each on 16 vCPUs (AMD EPYC, Intel Xeon).", "RPBE single point on a slab in our DFT code, with a search for lower electronic states, 2 runs (76 to 81 atoms): 57 to 121 s each on 16 vCPUs (AMD EPYC, Intel Xeon).", "rev-vdW-DF2 force constants of an adsorbate by finite differences in our DFT code (81 atoms): 927 s on 16 vCPUs (AMD EPYC)."]}